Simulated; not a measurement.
{"formula": "CuAlBr4", "space_group": "P-42c", "property": "point defect", "of": {"defect": "Be on Al's site"}, "method": {"name": "r²SCAN+rVV10 supercell at one k-point, searched from several starting structures in PBEsol, corrected for its size, and set against HSE06's band edges", "program": "VASP 6.6.1, with our DFT code for the band edges and the permittivity, and pydefect 0.10.1 for the correction", "known_error": "Twenty-four acceptors' levels were 0.26 eV from measured ones on average, and mostly too deep, and localised holes were up to 0.8 eV too deep; formation energies were 0.5 eV off for Schottky and Frenkel pairs, nearly all in halides, and a like calculation of neutral oxygen vacancies was 0.8 eV off."}, "notes": ["Charges from +1 to −1 were calculated, in a supercell of 48 atoms whose images lie 11.2 Å apart. There, at one mean-value k-point, away from Γ, VASP relaxed nine defect structures with PBEsol, and then, with r²SCAN+rVV10, the best at each charge that the defect held. A relaxation stops, often at its first step in the second functional, once it is predicted to gain under 4 meV more in the first or 8 meV in the second, and that gain is counted. One that runs out of steps may have up to 50 meV left. The size correction (after Kumagai and Oba) uses a static permittivity of 4.6 to 5.6 by axis.", "The remaining notes are on the crystal's structure and ground state.", "r²SCAN+rVV10 puts Cu's and Ag's filled d levels too high, so such a compound's gap is typically 1 to 2 eV too narrow, and can close."], "caution": "Some of these results are doubtful; see the notes after them.", "values": {"host_band_gap_eV": 3.99, "stable_charges": [0, -1], "further_charges_may_be_stable": true, "transition_levels": [{"charges": "0/-1", "above_valence_band_eV": null, "below_conduction_band_eV": null}], "formation_energy_with_fermi_level_at_valence_band_top_eV": {"0": null, "-1": 1.96}, "formation_energy_with_fermi_level_in_mid_gap_eV": -0.04, "growth_for_these_energies": {"chemical_potentials_from_elements_at_0_K_eV": {"Be": -1.84, "Al": -2.62}, "in_equilibrium_with": ["elemental Cu", "solid AlBr₃ (structure by analogy)", "solid BeBr₂ from the Materials Project"]}, "unpaired_electrons": {"0": 1, "-1": 0}}, "structure": {"cell": {"a": 5.617, "c": 10.573}, "sites": [["Cu", "2e", 0, 0, 0], ["Al", "2b", 0.5, 0, 0.25], ["Br", "8n", 0.2479, 0.265, 0.6267]], "relaxed_in": "r²SCAN+rVV10", "starting_structure": "a measured one from the Crystallography Open Database"}, "ground_state": {"method": "r²SCAN+rVV10", "program": "our DFT code", "energy_above_hull_meV_per_atom": 0, "magnetic_order": "none"}, "notes_on_the_results": {"notes": ["Aligned by the mean electrostatic potential, HSE06's valence-band top lies 1.06 eV below r²SCAN+rVV10's, and its conduction-band bottom 0.22 eV above r²SCAN+rVV10's, whose gap is 2.70 eV with the supercell's settings. Unless it is said below, a deep level stays put while those edges move, so its depth changes by that edge's shift.", "At the level (0/−1) the hole is localised on and around one Cu (one with 4 Br neighbours). Its energy is taken from the orbital that it empties, in the distorted cell with that orbital filled, since r²SCAN would spread it out, and moves with the valence-band top from r²SCAN to HSE06. It isn't known whether the defect can turn positive, since no starting structure put a second hole into the first one's distortion. It isn't clear whether one of its orbitals shifts with a band edge from r²SCAN to HSE06, which leaves its acceptor level (between 1.02 and 1.39 eV above the valence-band top) unsettled.", "At a charge of −1, it has 4 Br at 2.18 Å, where Al had 4 Br at 2.32 Å. At a charge of 0 the defect has the localised hole. 49% of its orbital is on one Cu, with 31% on another Cu, 7.4 Å away. The first Cu's 4 bonds to Br, of 2.37 to 2.49 Å, change by between −0.02 and +0.04 Å.", "By these energies the crystal can't form from Br₂ at 1000 K and 1 bar (−1.08 eV for Br), so the growth that needs the least of that gas is taken, whether or not it is the best.", "At a charge of 0 the defect can capture an electron from the conduction-band bottom, which frees 2.96 eV. Its luminescence isn't settled, since its level (0/−1) turns on whether one of its orbitals moves with a band edge, which is in doubt, so these numbers are only for information. The atoms then move, by 3.2 amu^½ Å in mass-weighted distance, and give 0.18 eV to phonons, so the emission peaks at 2.78 eV. Of that relaxation, 0.10 eV is the correction for the cell's size, mostly for the ions' polarisation beyond it. The motion and its forces are only those within the cell. By the forces that set off that motion, the phonons' mean energy is 38 meV, and so the Huang–Rhys factor is 4.8. That makes the band 0.20 eV wide at half its height in the cold, and 0.25 eV at 300 K. The two states' parabolas cross 10.5 eV up, which is the classical barrier to capture without light. Any error in HSE06's gap passes into these energies.", "These numbers aren't settled, and are only for information. With the Fermi level at the valence-band top, the formation energy came out at 0.93 eV at a charge of 0. Counted from the valence-band top, the runs put the level (0/−1) at 1.02 eV.", "With the Fermi level less than 2.03 eV below the conduction-band bottom its energy is below zero, so it would form until it had pushed the Fermi level back.", "Only the nearest neighbours are listed, so longer bonds may be left out. HSE06 often makes so wide a gap too narrow, by a few tenths of an eV or, in the widest, by over 2 eV, so levels may lie further from one edge or both than is given, and one just inside the true gap may be missed. The edges' error also passes into the formation energies of charged states, and of those with a shallow or localised carrier."]}, "run_times": {"this_property": ["Our DFT code, r²SCAN single point, 2 runs (12 atoms): 8 s (36 k-points) and 15 s (128 k-points) on 4 vCPUs (AMD EPYC).", "Our DFT code, r²SCAN single point with band energies, 3 runs (12 atoms): from 6 s (36 k-points, bands at 6 k-points) to 17 s (36 k-points, bands at 43 k-points) on 4 vCPUs (AMD EPYC), summing to 37 s.", "Our DFT code, HSE06 single point with band energies (12 atoms, 32 k-points, bands at 1 k-point): 52 s on 16 vCPUs (AMD EPYC).", "Our DFT code, r²SCAN DFPT Γ-point phonons, permittivity and Born charges with their ground state (12 atoms, 75 k-points, further k-points of its own for the field's response): 38 s on 16 vCPUs (AMD EPYC).", "pydefect, finite-size charge corrections, 13 runs: 1 to 3 s each on 4 vCPUs (AMD EPYC), summing to 26 s.", "Its runs, timed or not, include those on the perfect crystal, and any on an element, but not those behind its hull of competing phases."]}}